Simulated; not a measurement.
{"material": "amorphous Si₆₉Ge₃₁ oxide", "family": "silicate glasses and oxynitrides", "design": {"base": "Si", "second": "Ge", "second_percent": 31, "third": null, "third_percent": 0, "fourth": null, "fourth_percent": 0, "nitrogen": 0}, "nominal_atomic_percent": {"Ge": 10.33, "O": 66.67, "Si": 23.0}, "method": "One cell of this glass, which learned potentials quenched from the melt and DFT then relaxed. One cell's values scatter about the glass's. Springs kept the hot anions from pairing. So fast a quench leaves more disorder than a real glass has, and the composition may really crystallise or unmix. VASP then calculated the cells in r²SCAN+rVV10 at one k-point, without spin. A cell counts as relaxed if no force is over 0.15 eV/Å. A learned potential proposes how the ions follow a strain or a field, and directions in which it slides are pinned. That can leave one cell's modulus a fifth too high. The moduli are Voigt's averages, an upper bound. Neighbours are counted within 1.32 times the cation's usual distance to its three nearest anions, and their means are over the cations. The mean bond length averages each kind of bond's median. The formation energy is from the elements' crystals and molecules, whose runs had their own cutoff and k-meshes, with no correction. The electrons' responses are plain r²SCAN's. The spectrum is of independent electrons on a finer mesh, with the empty bands raised by HSE06's shift. Tauc's line is fitted where α is 30,000 to 100,000 per cm, and no gap is given where it ends well below the cells' lowest transitions. The index is at 633 nm, from ε∞ in a finite field, with that spectrum's dispersion.", "check_against_measurements": {"summary": "Against measurements on dense films and bulk glasses of oxides and oxynitrides, this method's mean error, and its root-mean-square error in a change, were: density 1% low and 5% (45 cases); Young's modulus 18% low and 21% (29 cases); index 1% high and 3% (34 cases); dielectric constant κ 3% low and 37% (76 cases); Tauc gap 13% low and 23% (31 cases, and 1 with no value). Over amorphous materials of all sorts, they were 1% high and 2% for 50 bond lengths, and 1% high and 13% for 53 coordination numbers. No formation energy or thermal conductivity was compared.", "properties": {"density": {"bar": "met", "least_change_taken_as_resolved": "12%"}, "Young's modulus": {"bar": "missed, with an error in a change of 21% (23% among films), against a bar of 11% and 64% for predicting no change", "least_change_taken_as_resolved": "26%"}, "refractive index": {"bar": "missed, with an error in a change of 4.1% among films, against a bar of 3.5% and 19% for predicting no change", "least_change_taken_as_resolved": "7%"}, "dielectric constant κ": {"bar": "missed, with an error in a change of 37% (45% among films), against a bar of 15% and 90% for predicting no change", "least_change_taken_as_resolved": "57%"}, "Tauc gap": {"bar": "missed, with an error in a change of 23%, against a bar of 9% and 39% for predicting no change", "least_change_taken_as_resolved": "26%"}, "mean bond length": {"bar": "missed, with an error in a change of 2.7% among films, against a bar of 2% and 22% for predicting no change", "least_change_taken_as_resolved": "4%"}, "mean coordination number": {"bar": "missed, with an error in a change of 13% (15% among films), against a bar of 10% and 69% for predicting no change", "least_change_taken_as_resolved": "17%"}}}, "atoms_in_the_cell": {"Ge": 11, "O": 68, "Si": 23}, "density_g_per_cm3": 2.837, "youngs_modulus_gpa": 63.567, "mean_coordination": 4.0, "mean_bond_length_angstrom": 1.661, "formation_energy_ev_per_atom": -2.581, "bulk_modulus_gpa": 32.596, "shear_modulus_gpa": 27.05, "failures": [], "structure_from_the_learned_potential": {"cubic_cell_side_angstrom": 11.482, "positions_angstrom": {"Ge": [[3.8, 0.69, 6.275], [3.574, 1.611, 1.355], [5.673, 1.192, 8.752], [6.688, 8.907, 7.318], [4.768, 2.719, 3.973], [1.33, 11.16, 0.354], [1.378, 2.743, 6.435], [0.958, 7.206, 10.275], [6.041, 11.379, 0.363], [2.126, 5.092, 8.387], [9.945, 1.52, 7.47]], "O": [[10.245, 7.273, 1.986], [9.806, 1.184, 9.197], [4.776, 6.542, 5.994], [9.192, 5.516, 6.342], [6.827, 10.268, 6.136], [7.943, 3.975, 4.704], [1.467, 7.668, 2.784], [2.927, 10.852, 5.498], [4.588, 0.193, 7.779], [10.547, 3.87, 4.827], [8.792, 2.064, 3.171], [5.582, 6.023, 3.592], [1.497, 8.422, 9.174], [5.149, 2.818, 9.091], [7.604, 9.993, 8.412], [1.343, 4.412, 6.984], [10.858, 7.542, 10.864], [7.857, 7.209, 3.035], [3.55, 2.709, 2.702], [2.954, 6.127, 4.202], [4.955, 0.584, 1.531], [7.09, 1.108, 7.729], [2.747, 3.768, 9.299], [10.092, 0.245, 1.94], [11.324, 2.585, 2.628], [10.262, 7.793, 6.868], [0.816, 9.632, 1.081], [4.854, 1.317, 5.016], [4.461, 4.107, 4.979], [4.589, 4.712, 10.933], [8.225, 4.284, 1.982], [0.059, 0.686, 11.177], [6.262, 5.917, 1.12], [11.24, 10.425, 9.268], [2.196, 10.695, 10.365], [3.324, 6.343, 8.143], [5.646, 8.232, 2.118], [8.285, 4.405, 10.685], [2.862, 8.343, 6.426], [1.876, 10.478, 7.728], [2.149, 0.63, 1.527], [0.862, 5.728, 9.395], [10.339, 5.12, 0.578], [6.494, 6.181, 9.933], [8.527, 6.889, 11.396], [8.866, 9.433, 2.022], [9.197, 0.111, 6.717], [4.575, 7.372, 11.297], [5.101, 8.385, 7.809], [0.147, 1.664, 7.051], [0.827, 5.006, 3.206], [9.583, 2.537, 0.669], [2.866, 2.015, 6.908], [0.585, 9.385, 5.668], [7.525, 0.023, 1.238], [6.244, 2.872, 3.064], [9.915, 8.431, 4.314], [3.308, 9.079, 1.401], [8.913, 6.338, 8.81], [9.167, 2.984, 6.933], [9.377, 10.709, 11.096], [1.866, 7.212, 0.276], [1.414, 2.836, 4.697], [0.467, 6.851, 5.026], [3.606, 2.3, 11.243], [7.603, 7.515, 6.851], [6.195, 0.666, 10.312], [5.499, 9.776, 11.472]], "Si": [[11.04, 8.127, 5.462], [9.084, 4.073, 0.591], [6.388, 6.836, 2.464], [3.995, 7.406, 7.107], [7.708, 11.167, 7.223], [8.977, 10.801, 1.191], [4.059, 3.404, 10.153], [8.077, 5.946, 10.139], [7.775, 3.321, 3.23], [9.213, 4.054, 5.711], [9.2, 8.117, 2.892], [1.84, 8.39, 1.398], [4.75, 8.63, 0.83], [5.466, 6.032, 11.19], [4.434, 5.698, 4.665], [0.291, 3.599, 3.805], [1.422, 6.402, 3.794], [9.007, 6.813, 7.253], [9.99, 1.843, 2.097], [10.436, 0.036, 10.164], [1.325, 10.027, 9.158], [10.038, 6.722, 0.493], [2.044, 9.735, 6.301]]}}, "structure_relaxed_by_dft": {"cubic_cell_side_angstrom": 11.403, "positions_angstrom": {"Ge": [[3.821, 0.646, 6.222], [3.532, 1.596, 1.372], [5.649, 1.209, 8.689], [6.624, 8.875, 7.296], [4.759, 2.694, 3.957], [1.297, 11.095, 0.368], [1.398, 2.702, 6.376], [0.935, 7.179, 10.205], [6.015, 11.329, 0.366], [2.072, 5.045, 8.334], [9.876, 1.522, 7.405]], "O": [[10.186, 7.176, 1.989], [9.701, 1.178, 9.124], [4.776, 6.491, 6.009], [9.166, 5.531, 6.265], [6.756, 10.202, 6.073], [7.889, 3.969, 4.666], [1.487, 7.641, 2.814], [2.955, 10.741, 5.416], [4.593, 0.149, 7.74], [10.495, 3.834, 4.773], [8.751, 2.04, 3.153], [5.522, 5.97, 3.575], [1.536, 8.384, 9.126], [5.071, 2.824, 8.999], [7.547, 9.981, 8.361], [1.345, 4.386, 6.892], [10.755, 7.543, 10.784], [7.793, 7.125, 3.023], [3.521, 2.721, 2.7], [2.933, 6.059, 4.245], [4.919, 0.574, 1.551], [7.048, 1.158, 7.633], [2.627, 3.694, 9.254], [10.058, 0.207, 1.935], [11.274, 2.567, 2.564], [10.207, 7.79, 6.871], [0.765, 9.558, 1.068], [4.883, 1.271, 4.966], [4.467, 4.053, 5.01], [4.475, 4.679, 10.852], [8.209, 4.267, 1.957], [0.046, 0.712, 11.094], [6.178, 5.853, 1.102], [11.185, 10.372, 9.183], [2.206, 10.666, 10.312], [3.31, 6.274, 8.152], [5.599, 8.182, 2.088], [8.199, 4.344, 10.589], [2.828, 8.248, 6.405], [1.91, 10.432, 7.659], [2.104, 0.622, 1.572], [0.791, 5.714, 9.301], [10.29, 5.069, 0.502], [6.411, 6.124, 9.842], [8.439, 6.826, 11.329], [8.8, 9.328, 1.998], [9.139, 0.122, 6.619], [4.507, 7.338, 11.195], [5.05, 8.345, 7.821], [0.167, 1.632, 7.007], [0.841, 4.977, 3.159], [9.506, 2.478, 0.636], [2.891, 1.981, 6.852], [0.589, 9.34, 5.608], [7.493, 0.036, 1.256], [6.207, 2.869, 3.006], [9.828, 8.365, 4.307], [3.265, 9.055, 1.366], [8.858, 6.283, 8.757], [9.12, 3.006, 6.894], [9.313, 10.608, 11.01], [1.812, 7.13, 0.31], [1.437, 2.784, 4.636], [0.448, 6.787, 5.023], [3.567, 2.228, 11.156], [7.544, 7.487, 6.827], [6.208, 0.735, 10.259], [5.468, 9.734, 11.359]], "Si": [[10.963, 8.082, 5.447], [9.033, 4.021, 0.551], [6.323, 6.776, 2.442], [3.969, 7.343, 7.114], [7.646, 11.123, 7.136], [8.927, 10.701, 1.186], [3.97, 3.359, 10.076], [7.991, 5.89, 10.061], [7.74, 3.304, 3.196], [9.169, 4.059, 5.659], [9.136, 8.028, 2.884], [1.809, 8.34, 1.406], [4.707, 8.596, 0.801], [5.376, 5.982, 11.096], [4.42, 5.641, 4.689], [0.318, 3.564, 3.754], [1.42, 6.357, 3.798], [8.955, 6.794, 7.217], [9.938, 1.807, 2.07], [10.354, 0.04, 10.081], [1.356, 9.992, 9.093], [9.964, 6.67, 0.477], [2.051, 9.661, 6.242]]}}, "run_times": ["melt and quench on the learned potential PET-MAD-S 1.6, 2 runs (99 atoms): 3,506 to 3,688 s each on 4 vCPUs (Intel Xeon).", "r²SCAN+rVV10 relaxation in VASP, 6 runs (99 to 102 atoms): 552 to 1,271 s each on 16 vCPUs (AMD EPYC, Intel Xeon).", "r²SCAN response to a field in VASP, 4 runs (99 to 102 atoms): 1,110 to 2,840 s each on 16 vCPUs (AMD EPYC, Intel Xeon).", "r²SCAN response to a field in VASP (again, by damped steps, as the Born charges had missed their sum rule), 3 runs (99 atoms): 1,234 to 3,696 s each on 16 vCPUs (AMD EPYC).", "r²SCAN+rVV10 force constants in VASP, 4 runs (99 to 102 atoms): 1,093 to 1,314 s each on 16 vCPUs (AMD EPYC, Intel Xeon).", "r²SCAN+rVV10 elastic constants in VASP, 5 runs (99 to 102 atoms): 1,538 to 2,593 s each on 16 vCPUs (AMD EPYC, Intel Xeon).", "HSE06 levels in VASP, 4 runs (99 to 102 atoms): 191 to 420 s each on 16 vCPUs (AMD EPYC, Intel Xeon).", "r²SCAN optical spectrum in VASP, 4 runs (99 to 102 atoms): 524 to 1,480 s each on 16 vCPUs (AMD EPYC, Intel Xeon).", "melt and quench on the learned potential PET-MAD-S 1.6 (with VASP's single points, to correct its pressure), 4 runs (99 to 102 atoms): 5,595 to 6,265 s each on 4 vCPUs (AMD EPYC).", "r²SCAN+rVV10 elastic constants in VASP, with no result: 1,798 s on 16 vCPUs (AMD EPYC)."]}